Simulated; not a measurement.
{"material": "P4/mmm TiAlN₂(001) [rock salt (100)] on Pm-3m HoTl(100)", "family": "joints between two conductors", "design": {"substrate": "HoTl", "film": "TiAlN2", "fit": 1}, "method": "One abrupt interface between two stoichiometric slabs in vacuum, at 0 K, with the film strained to the substrate. Indices are on the axes of each space group's standard setting. Each crystal was relaxed beforehand in r²SCAN+rVV10 in VASP. The learned potential PET-MAD ranked its faces and endings, and with D3 chose the arrangement, and but for magnetic metals and some other magnets set the film's thinning and inner displacements and each slab's far face, which DFT holds as they are. r²SCAN+rVV10 in our DFT code (PAW, 480 eV, dipole correction) relaxed up to 6 Å on each side of the interface, and the same atoms of each slab alone, for up to three pairs of endings. The values are those of the pair with the highest work of separation less the cost of its two cuts, which is the potential's less what the bare slabs gain in DFT.", "check_against_measurements": {"summary": "The works were compared with published values for 30 pairs. The 6 pairs of solid elements, whose values rest on estimated surface energies, were 0.27 J/m² off (root mean square), but the 24 of a metal on a carbide, nitride or boride, mostly measured as liquid drops and then raised by 28% (the median by which the solid metals' calculated surface energies exceed their liquids' measured surface tensions), were 1.3 J/m² too high on average, and their differences hardly beat predicting none (1.15 against 1.26 J/m²). The work functions of 41 faces, nearly all of elements, were 0.31 eV off, and 0.11 eV too low on average. Works between other compounds, and the distance, are unchecked. About a fifth of the library was added after this comparison: most of its magnets, ordered alloys and semimetals, every crystal of over 24 atoms, and those with Pr, Nd or a noble gas.", "properties": {"work of separation": {"bar": "missed, with an error in a change of 1.18 J/m², against a bar of 0.45 and 1.44 for predicting no change", "least_change_taken_as_resolved": "1.45 J/m²"}, "contact potential": {"bar": "missed, with an error in a change of 0.41 eV, against a bar of 0.30 and 0.82 for predicting no change", "least_change_taken_as_resolved": "0.45 eV"}}}, "known_limit": "Where our DFT code holds a lanthanide's 4f shell in the core, it uses pslibrary's PAW files with an added f projector. That projector was set by agreement with VASP, so a repeat in VASP isn't wholly independent.", "warnings": ["Under this face, TiAlN₂'s ordered cell has planes with unlike shares of Al and Ti, where a random alloy's are alike. So its bare levels and the values belong to this ordering and ending, and needn't be the alloy's.", "The 4f electrons of Ho are held in the core, as for a trivalent atom, by pslibrary's PAW files with an added f projector that was set by agreement with VASP.", "TiAlN₂ is a small ordered cell, which stands for a crystal whose mixed atoms are usually disordered.", "Nothing tests how far the two crystals would react in time, or whether this interface could be grown. Other faces, endings or oxygen contents can give very different values."], "substrate": {"formula": "HoTl", "space_group": "Pm-3m", "lattice_lengths_A": [3.731, 3.731, 3.731], "face": "(100)", "cells_in_the_ending": 1, "outer_planes_before_relaxing": "Ho, Tl at 1.9 Å", "on_the_relaxed_bare_face": "each element's outermost atom lies at a depth of 0.0 Å for Ho and 1.7 Å for Tl", "bare_work_function_eV": 3.5}, "film": {"formula": "TiAlN2", "space_group": "P4/mmm", "lattice_lengths_A": [2.923, 2.923, 4.207], "face": "(001)", "cells_in_the_ending": 1, "outer_planes_before_relaxing": "TiN, AlN at 2.1 Å", "on_the_relaxed_bare_face": "each element's outermost atom lies at a depth of 0.0 Å for N, 0.0 Å for Ti and 2.1 Å for Al", "note": "The lattice lengths are the unstrained crystal's, and the bare levels the strained film's.", "bare_work_function_eV": 1.68}, "fit": "8 cells of TiAlN₂(001) on 5 of HoTl(100), with [1-10] along [012], in 69.6 Å² and 136 atoms; the film is strained by +0.9% and +0.9% in the plane and −0.4% along its normal", "values": {"work_of_separation_J_per_m2": 2.12, "shortest_distance_across_A": 2.52, "contact_potential_eV": -1.83}, "standard_errors": {"work_of_separation_J_per_m2": 0.03, "contact_potential_eV": 0.48, "shortest_distance_across_A": 0.07}, "definitions": {"work_of_separation_J_per_m2": "The energy to part the interface into two relaxed slabs, with the film still strained.", "shortest_distance_across_A": "The shortest distance between an atom of the substrate and one of the film.", "contact_potential_eV": "The film's work function less the substrate's, on the bare faces that join.", "standard_errors": "Rough allowances for tied endings, a field in a slab, charge in r²SCAN's bands or a semimetal's gap on the k-mesh. They aren't statistical, and leave out the method's own error."}, "search": ["the learned potential PET-MAD, with D3's dispersion, relaxed 32 placings of 4 pairs of endings, and has a work of separation of 1.82 J/m² for this one", "HoTl ends, before relaxing and in one cell of its face, in Ho, Tl at 1.9 Å", "TiAlN₂ ends, before relaxing and in one cell of its face, in TiN, AlN at 2.1 Å", "TiAlN₂'s indices are on its ordered cell's axes, and its (001) is the (100) face of its parent rock salt", "the potential has no spin, and was given Y in place of Ho"], "other_endings": ["in the same DFT with TiAlN₂ ending in AlN, TiN at 2.1 Å, which ranks 0.05 J/m² behind: contact potential −0.87 eV and work of separation 2.07 J/m², with a bare work function of 2.63 eV for TiAlN₂ and N–Ho nearest across (its joined cell's furthest atom, of Ho, moved 1.11 Å)", "in the same DFT with HoTl ending in Tl, Ho at 1.9 Å, which ranks 0.82 J/m² behind: contact potential −2.46 eV and work of separation 1.33 J/m², with a bare work function of 4.13 eV for HoTl and Ti–Tl nearest across (its joined cell's furthest atom, of Tl, moved 0.22 Å)", "another pair of endings ties with the first, in this ranking or in the potential's alone, so its values could have come first"], "bonding": "shortest distance across 2.52 Å (N–Ho, the film's atom first); contacts within 1.17 times their covalent radii and 0.7 Å of both atoms' shortest: N–Ho 7.2 per nm² at 2.52–2.54 Å, Ti–Ho 14.4 per nm² at 2.98–3.19 Å", "structure": {"cell_A": [[3.731, 7.462, 0.0], [-7.462, 3.731, 0.0], [0.0, 0.0, 40.32]], "symbols": "Tl Ho Tl Ho Tl Ho Tl Ho Tl Ho Tl Ho Tl Ho Tl Ho Tl Ho Tl Ho Tl Ho Tl Ho Tl Ho Tl Ho Tl Ho Tl Ho Tl Ho Tl Ho Tl Ho Tl Ho Al N Ti N Al N Ti N Al N Ti N Al N Ti N Al N Ti N Al N Ti N Al N Ti N Al N Ti N Al N Ti N Al N Ti N Al N Ti N Al N Ti N Al N Ti N Al N Ti N Al N Ti N Al N Ti N Al N Ti N Al N Ti N Al N Ti N Al N Ti N Al N Ti N Al N Ti N Al N Ti N Al N Ti N", "substrate_atoms": 40, "positions_from_the_learned_potential_A": [[-1.86, 5.59, 7.11], [-3.73, 3.73, 8.84], [-1.86, 5.6, 10.69], [-3.73, 3.73, 12.63], [-1.87, 5.6, 14.5], [-3.68, 3.93, 16.41], [-2.18, 5.71, 18.65], [-4.04, 3.02, 20.26], [-1.86, 9.32, 7.11], [-3.73, 7.46, 8.84], [-1.86, 9.33, 10.69], [-3.73, 7.46, 12.63], [-1.87, 9.33, 14.5], [-3.79, 7.42, 16.36], [-1.79, 9.38, 17.85], [-3.07, 8.4, 20.36], [-5.6, 5.59, 7.11], [-7.46, 3.73, 8.84], [-5.59, 5.6, 10.69], [0.0, 0.0, 12.63], [-5.6, 5.6, 14.5], [-0.0, 0.05, 16.4], [-5.37, 5.93, 18.86], [-0.05, 0.43, 20.21], [1.87, 5.59, 7.11], [0.0, 3.73, 8.84], [1.87, 5.6, 10.69], [0.0, 3.73, 12.63], [1.87, 5.6, 14.5], [0.04, 3.72, 16.52], [1.99, 5.39, 18.44], [-0.6, 3.67, 20.28], [-1.86, 1.86, 7.11], [0.0, 7.46, 8.84], [-1.86, 1.87, 10.69], [0.0, 7.46, 12.63], [-1.87, 1.87, 14.5], [-0.03, 7.25, 16.44], [-1.98, 1.82, 18.08], [0.34, 7.1, 20.24], [-4.81, 5.23, 33.13], [-2.96, 4.3, 33.21], [-2.95, 4.3, 31.07], [-4.82, 5.23, 31.06], [-4.81, 5.23, 29.0], [-2.95, 4.3, 29.0], [-2.95, 4.29, 26.92], [-4.82, 5.23, 26.94], [-4.85, 5.18, 24.89], [-2.93, 4.28, 24.88], [-2.92, 4.35, 22.85], [-4.8, 5.22, 22.91], [-2.95, 8.97, 33.13], [-1.09, 8.03, 33.21], [-1.08, 8.03, 31.07], [-2.95, 8.96, 31.06], [-2.95, 8.96, 29.0], [-1.08, 8.03, 29.0], [-1.07, 8.04, 26.92], [-2.95, 8.97, 26.94], [-2.95, 8.99, 24.86], [-1.07, 8.05, 24.88], [-1.08, 8.08, 22.79], [-2.98, 8.92, 22.85], [-3.88, 2.44, 33.13], [-2.02, 1.5, 33.21], [-2.02, 1.5, 31.07], [-3.88, 2.43, 31.06], [-3.88, 2.43, 29.0], [-2.02, 1.5, 29.0], [-2.02, 1.5, 26.92], [-3.88, 2.44, 26.94], [-3.86, 2.43, 24.82], [-2.01, 1.5, 24.83], [-2.0, 1.55, 22.62], [-3.88, 2.48, 22.81], [-1.08, 3.37, 33.13], [0.78, 2.43, 33.21], [0.78, 2.43, 31.07], [-1.08, 3.37, 31.06], [-1.08, 3.37, 29.0], [0.78, 2.43, 29.0], [0.77, 2.43, 26.92], [-1.08, 3.36, 26.94], [-1.08, 3.33, 24.84], [0.76, 2.41, 24.86], [0.83, 2.4, 22.79], [-1.05, 3.4, 22.81], [-2.02, 6.17, 33.13], [-0.16, 5.23, 33.21], [-0.15, 5.23, 31.07], [-2.02, 6.16, 31.06], [-2.02, 6.16, 29.0], [-0.15, 5.23, 29.0], [-0.15, 5.24, 26.93], [-2.01, 6.17, 26.94], [-1.99, 6.18, 24.9], [-0.14, 5.24, 24.89], [-0.16, 5.25, 22.86], [-2.03, 6.18, 22.94], [0.78, 7.1, 33.13], [2.64, 6.16, 33.21], [2.65, 6.16, 31.07], [0.78, 7.1, 31.06], [0.78, 7.1, 29.0], [2.65, 6.16, 29.0], [2.64, 6.18, 26.92], [0.78, 7.1, 26.94], [0.8, 7.14, 24.82], [2.63, 6.18, 24.85], [2.6, 6.13, 22.71], [0.75, 7.1, 22.76], [-0.15, 0.57, 33.13], [-5.75, 3.37, 33.21], [-5.75, 3.37, 31.07], [-0.15, 0.57, 31.06], [-0.15, 0.57, 29.0], [-5.75, 3.37, 29.0], [-5.76, 3.36, 26.93], [-0.16, 0.57, 26.94], [-0.18, 0.56, 24.8], [-5.77, 3.36, 24.87], [-5.79, 3.33, 22.76], [-0.15, 0.55, 22.76], [1.72, 4.3, 33.13], [-3.89, 7.1, 33.21], [-3.88, 7.1, 31.07], [1.71, 4.3, 31.06], [1.71, 4.3, 29.0], [-3.88, 7.1, 29.0], [-3.89, 7.1, 26.93], [1.71, 4.3, 26.94], [1.7, 4.33, 24.87], [-3.9, 7.1, 24.91], [-3.91, 7.05, 22.97], [1.72, 4.27, 22.87]], "relaxed_positions_A": [[-1.86, 5.59, 7.11], [-3.73, 3.73, 8.84], [-1.86, 5.6, 10.69], [-3.73, 3.73, 12.63], [-1.87, 5.6, 14.5], [-3.7, 3.9, 16.43], [-2.14, 5.73, 18.59], [-4.04, 2.94, 20.25], [-1.86, 9.32, 7.11], [-3.73, 7.46, 8.84], [-1.86, 9.33, 10.69], [-3.73, 7.46, 12.63], [-1.87, 9.33, 14.5], [-3.75, 7.4, 16.31], [-1.83, 9.37, 17.85], [-3.1, 8.34, 20.32], [-5.6, 5.59, 7.11], [-7.46, 3.73, 8.84], [-5.59, 5.6, 10.69], [0.0, 0.0, 12.63], [-5.6, 5.6, 14.5], [0.01, 0.08, 16.44], [-5.35, 5.87, 18.74], [-0.03, 0.45, 20.19], [1.87, 5.59, 7.11], [0.0, 3.73, 8.84], [1.87, 5.6, 10.69], [0.0, 3.73, 12.63], [1.87, 5.6, 14.5], [0.02, 3.73, 16.52], [2.02, 5.4, 18.32], [-0.6, 3.69, 20.25], [-1.86, 1.86, 7.11], [0.0, 7.46, 8.84], [-1.86, 1.87, 10.69], [0.0, 7.46, 12.63], [-1.87, 1.87, 14.5], [-0.01, 7.28, 16.47], [-1.97, 1.85, 18.07], [0.4, 7.06, 20.21], [-4.83, 5.24, 33.14], [-2.97, 4.31, 33.23], [-2.96, 4.31, 31.08], [-4.83, 5.24, 31.08], [-4.83, 5.24, 29.01], [-2.96, 4.31, 29.01], [-2.95, 4.29, 26.91], [-4.83, 5.23, 26.93], [-4.86, 5.19, 24.83], [-2.95, 4.27, 24.85], [-2.91, 4.38, 22.72], [-4.81, 5.23, 22.86], [-2.96, 8.97, 33.14], [-1.1, 8.04, 33.23], [-1.1, 8.04, 31.08], [-2.96, 8.97, 31.08], [-2.96, 8.97, 29.01], [-1.1, 8.04, 29.01], [-1.08, 8.05, 26.91], [-2.96, 8.97, 26.95], [-2.96, 8.99, 24.78], [-1.07, 8.06, 24.85], [-1.09, 8.09, 22.68], [-2.99, 8.92, 22.78], [-3.89, 2.44, 33.14], [-2.03, 1.51, 33.23], [-2.03, 1.51, 31.08], [-3.89, 2.44, 31.08], [-3.89, 2.44, 29.01], [-2.03, 1.51, 29.01], [-2.03, 1.51, 26.92], [-3.89, 2.44, 26.95], [-3.87, 2.44, 24.74], [-2.03, 1.51, 24.79], [-2.01, 1.54, 22.52], [-3.9, 2.49, 22.73], [-1.09, 3.38, 33.14], [0.76, 2.44, 33.23], [0.77, 2.44, 31.08], [-1.1, 3.37, 31.08], [-1.1, 3.37, 29.01], [0.77, 2.44, 29.01], [0.76, 2.43, 26.91], [-1.09, 3.37, 26.95], [-1.1, 3.34, 24.76], [0.74, 2.42, 24.84], [0.81, 2.41, 22.69], [-1.06, 3.42, 22.74], [-2.03, 6.18, 33.14], [-0.17, 5.24, 33.23], [-0.16, 5.24, 31.08], [-2.03, 6.17, 31.08], [-2.03, 6.17, 29.01], [-0.16, 5.24, 29.01], [-0.16, 5.24, 26.91], [-2.03, 6.17, 26.93], [-2.0, 6.19, 24.84], [-0.15, 5.25, 24.87], [-0.17, 5.27, 22.77], [-2.04, 6.2, 22.88], [0.77, 7.11, 33.14], [2.63, 6.17, 33.23], [2.63, 6.17, 31.08], [0.77, 7.11, 31.08], [0.77, 7.11, 29.01], [2.64, 6.17, 29.01], [2.63, 6.19, 26.91], [0.77, 7.11, 26.95], [0.79, 7.15, 24.74], [2.63, 6.2, 24.82], [2.6, 6.15, 22.6], [0.74, 7.12, 22.7], [-0.16, 0.58, 33.14], [-5.77, 3.37, 33.23], [-5.76, 3.37, 31.08], [-0.16, 0.58, 31.08], [-0.16, 0.58, 29.01], [-5.76, 3.37, 29.01], [-5.77, 3.36, 26.91], [-0.17, 0.57, 26.95], [-0.2, 0.57, 24.73], [-5.77, 3.36, 24.84], [-5.81, 3.33, 22.67], [-0.16, 0.56, 22.7], [1.7, 4.31, 33.14], [-3.9, 7.11, 33.23], [-3.89, 7.1, 31.08], [1.7, 4.31, 31.08], [1.7, 4.31, 29.01], [-3.89, 7.11, 29.01], [-3.9, 7.11, 26.91], [1.7, 4.31, 26.93], [1.68, 4.33, 24.82], [-3.89, 7.13, 24.89], [-3.94, 7.05, 22.87], [1.7, 4.28, 22.84]], "largest_force_eV_per_A": 0.061}, "run_times": ["structure search with the learned potential PET-MAD and D3 (136 atoms): 246 s on 16 vCPUs (AMD EPYC).", "r²SCAN+rVV10 relaxation of a slab in our DFT code, 7 runs (40 to 136 atoms): 54 to 254 s each on 16 vCPUs (AMD EPYC, Intel Xeon).", "r²SCAN+rVV10 single point of a slab in our DFT code, 7 runs (40 to 136 atoms): 35 to 393 s each on 16 vCPUs (AMD EPYC, Intel Xeon)."]}